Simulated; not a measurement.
{"formula": "Y5AgS4", "space_group": "C2/m", "property": "orbital make-up of the electronic states", "method": {"name": "r²SCAN, with Löwdin's projections of the states", "program": "our DFT code", "known_error": "In our tests on 61 crystals, our DFT code and VASP agreed within 0.05 eV on a centre and 1 point on a share nine times in ten, but another choice of orbitals often changes a share by 10 to 60% of itself, and typically moves a centre by 0.1 eV, or by 0.3 for an early metal's d and 0.7 for a metal's p."}, "notes": ["Our DFT code projects the states on free atoms' orbitals, made orthogonal by Löwdin's method, and our own script averages over energy, so counts and shares are approximate.", "A shell's centre is the mean energy of the middle 80% of its filled states, over all its element's atoms, and its marks are the means around their 10% and 90% points. Its count includes its share of the bonds, so a formally empty shell has one too.", "Energies are from the Fermi level, and states are counted down to −12 eV, or −17 for Y 4d and S 3p. A shell may have gaps between its marks, so its centre is a mean and needn't be a level. Weight in a distant band can pull a mark far out, and the centre too.", "Densities of states are of both spins, and are converged to about 5%, except beside narrow peaks and in dips. Those at the Fermi level are averaged over about 0.1 eV, so beside a steep edge they take in its tail.", "The rest of the states lies in shells that aren't named, such as most elements' outer s, or in no orbital, as between the atoms. Most metals' empty p shells aren't projected on, so their neighbours' counts and shares take in part of that weight.", "The d shell of Y is wide enough to take in part of the neighbours' states, so its weight in the filled states and at the Fermi level can be too high."], "structure": {"cell": {"a": 13.263, "b": 3.918, "c": 9.837, "beta": 120.11}, "sites": [["Ag", "2a", 0, 0, 0], ["Y", "2c", 0, 0, 0.5], ["Y", "4i", 0.2016, 0, 0.3055], ["Y", "4i", 0.3932, 0, 0.1066], ["S", "4i", 0.2009, 0, 0.794], ["S", "4i", 0.3999, 0, 0.5957]], "relaxed_in": "r²SCAN", "starting_structure": "a calculated one from the Alexandria database"}, "values": {"filled_shells": {"Ag 4d": {"electrons_per_atom": 9.7, "centre_eV": -5.62, "lower_mark_eV": -5.9, "upper_mark_eV": -5.1}, "Y 4d": {"electrons_per_atom": 2.2, "centre_eV": null, "lower_mark_eV": null, "upper_mark_eV": -0.3}, "S 3p": {"electrons_per_atom": 4.6, "centre_eV": -5.29, "lower_mark_eV": -6.3, "upper_mark_eV": -4.5}}, "states_at_the_fermi_level_per_eV_per_atom": 0.48, "mean_states_per_eV_per_atom_in_ranges_from_the_fermi_level": {"−1.5 to 0 eV": 0.4, "−0.3 to 0 eV": 0.54, "0 to 0.3 eV": 0.42, "0 to 1.5 eV": 0.52}, "shares_at_the_fermi_level_percent": {"Y 4d": 76, "S 3p": 7, "Ag 4d": 1, "the rest": 16}, "states_at_the_fermi_level_per_eV_per_atom_of_its_element": {"Ag 4d": 0.057, "Y 4d": 0.74, "S 3p": 0.085}}, "ground_state": {"method": "r²SCAN", "program": "our DFT code", "energy_above_hull_meV_per_atom": 35, "magnetic_order": "none"}, "notes_on_the_results": {"notes": ["Part of Y 4d lies far down, among the s bands, which pull its lower mark down to −9.8 eV, and can pull its centre too, which comes out at −3.29 eV, so neither is given as a value.", "Within 1.5 eV of the Fermi level the density of states, per eV and atom and averaged over about 0.1 eV, is highest (0.67) at +1.40 eV. Within 1.5 eV of the Fermi level it is lowest (0.079) at the lower end of that range."]}, "run_times": {"this_property": ["Our DFT code, r²SCAN single point with density of states (10 atoms, 10×10×10 k-mesh, 18×18×18 k-mesh for the density of states): 1.8 min on 16 vCPUs (AMD EPYC)."]}}